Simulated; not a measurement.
{"material": "amorphous Si₇₅P₁₈Al₇ oxide", "family": "silicate glasses and oxynitrides", "design": {"base": "Si", "second": "P", "second_percent": 18, "third": "Al", "third_percent": 7, "fourth": null, "fourth_percent": 0, "nitrogen": 0}, "nominal_atomic_percent": {"Al": 2.29, "O": 67.27, "P": 5.89, "Si": 24.55}, "method": "One cell of this glass, which learned potentials quenched from the melt and DFT then relaxed. One cell's values scatter about the glass's. Springs kept the hot anions from pairing. So fast a quench leaves more disorder than a real glass has, and the composition may really crystallise or unmix. VASP then calculated the cells in r²SCAN+rVV10 at one k-point, without spin. A cell counts as relaxed if no force is over 0.15 eV/Å. A learned potential proposes how the ions follow a strain or a field, and directions in which it slides are pinned. That can leave one cell's modulus a fifth too high. The moduli are Voigt's averages, an upper bound. Neighbours are counted within 1.32 times the cation's usual distance to its three nearest anions, and their means are over the cations. The mean bond length averages each kind of bond's median. The formation energy is from the elements' crystals and molecules, whose runs had their own cutoff and k-meshes, with no correction. The electrons' responses are plain r²SCAN's. The spectrum is of independent electrons on a finer mesh, with the empty bands raised by HSE06's shift. Tauc's line is fitted where α is 30,000 to 200,000 per cm, and no gap is given where it ends well below the cells' lowest transitions. The index is at 633 nm, from ε∞ in a finite field, with that spectrum's dispersion.", "check_against_measurements": {"summary": "Against measurements on dense films and bulk glasses of oxides and oxynitrides, this method's mean error, and its root-mean-square error in a change, were: density 1% low and 5% (45 cases); Young's modulus 18% low and 21% (29 cases); index 1% high and 3% (34 cases); dielectric constant κ 3% low and 37% (76 cases); Tauc gap 13% low and 23% (31 cases, and 1 with no value). Over amorphous materials of all sorts, they were 1% high and 2% for 50 bond lengths, and 1% high and 13% for 53 coordination numbers. No formation energy or thermal conductivity was compared.", "properties": {"density": {"bar": "met", "least_change_taken_as_resolved": "12%"}, "Young's modulus": {"bar": "missed, with an error in a change of 21% (23% among films), against a bar of 11% and 64% for predicting no change", "least_change_taken_as_resolved": "26%"}, "refractive index": {"bar": "missed, with an error in a change of 4.1% among films, against a bar of 3.5% and 19% for predicting no change", "least_change_taken_as_resolved": "7%"}, "dielectric constant κ": {"bar": "missed, with an error in a change of 37% (45% among films), against a bar of 15% and 90% for predicting no change", "least_change_taken_as_resolved": "57%"}, "Tauc gap": {"bar": "missed, with an error in a change of 23%, against a bar of 9% and 39% for predicting no change", "least_change_taken_as_resolved": "26%"}, "mean bond length": {"bar": "missed, with an error in a change of 2.7% among films, against a bar of 2% and 22% for predicting no change", "least_change_taken_as_resolved": "4%"}, "mean coordination number": {"bar": "missed, with an error in a change of 13% (15% among films), against a bar of 10% and 69% for predicting no change", "least_change_taken_as_resolved": "17%"}}}, "atoms_in_the_cell": {"Al": 2, "O": 68, "P": 6, "Si": 25}, "density_g_per_cm3": 2.251, "youngs_modulus_gpa": 68.608, "mean_coordination": 4.0, "mean_bond_length_angstrom": 1.609, "formation_energy_ev_per_atom": -2.859, "static_dielectric_constant": 4.091, "refractive_index": 1.47, "tauc_gap_ev": 7.778, "bulk_modulus_gpa": 44.351, "shear_modulus_gpa": 27.616, "electronic_dielectric_constant": 2.138, "hse06_gap_between_levels_at_gamma_ev": 6.058, "failures": [], "structure_from_the_learned_potential": {"cubic_cell_side_angstrom": 11.467, "positions_angstrom": {"Al": [[2.518, 9.945, 7.361], [7.409, 8.334, 7.279]], "O": [[4.535, 1.737, 7.753], [7.741, 3.871, 1.095], [5.836, 0.475, 5.913], [7.121, 2.738, 7.985], [9.485, 9.536, 3.632], [8.389, 10.462, 10.336], [2.461, 9.504, 9.153], [5.702, 4.898, 8.136], [10.652, 1.274, 6.895], [3.893, 10.879, 6.877], [8.095, 2.313, 10.423], [1.088, 6.451, 7.001], [5.941, 7.378, 7.374], [8.69, 0.098, 7.964], [10.646, 5.889, 8.79], [8.324, 0.996, 5.417], [2.136, 7.641, 2.278], [3.122, 5.219, 2.94], [4.611, 4.606, 4.868], [0.037, 6.392, 11.172], [0.083, 8.951, 1.889], [7.014, 6.357, 1.102], [2.679, 8.398, 6.514], [1.595, 2.248, 6.961], [7.007, 4.463, 5.878], [9.327, 1.871, 1.231], [6.65, 0.137, 3.408], [8.687, 7.591, 8.182], [2.3, 3.821, 4.901], [3.644, 1.501, 5.416], [0.362, 8.206, 9.438], [6.338, 2.513, 4.326], [3.609, 6.173, 7.249], [9.581, 10.514, 1.22], [8.569, 6.11, 10.399], [1.874, 6.01, 9.478], [5.21, 4.456, 0.877], [8.38, 4.976, 8.026], [3.826, 2.327, 0.714], [2.383, 10.103, 1.975], [8.129, 8.779, 5.668], [8.539, 8.318, 0.376], [5.635, 2.826, 10.264], [2.709, 6.338, 5.027], [6.949, 10.298, 1.129], [10.804, 3.911, 0.398], [0.734, 5.445, 1.965], [2.949, 6.114, 0.44], [4.634, 0.02, 1.557], [0.065, 2.452, 2.474], [2.293, 1.124, 2.315], [10.612, 8.068, 5.345], [3.482, 4.174, 10.355], [4.42, 6.593, 9.647], [1.18, 11.012, 7.168], [0.14, 1.375, 0.125], [6.518, 0.521, 9.356], [9.957, 10.461, 5.878], [2.524, 0.37, 11.198], [6.753, 1.464, 1.131], [0.834, 1.24, 9.132], [6.892, 9.696, 8.189], [1.787, 8.639, 11.463], [11.396, 11.325, 2.964], [0.472, 10.481, 10.411], [9.599, 6.094, 1.385], [1.149, 1.476, 4.589], [6.512, 4.881, 3.205]], "P": [[1.611, 8.935, 1.6], [9.574, 9.083, 5.197], [4.478, 0.807, 6.627], [3.193, 4.986, 4.465], [1.302, 9.233, 10.079], [2.407, 6.896, 6.583]], "Si": [[10.811, 2.431, 1.035], [8.431, 6.729, 0.413], [0.369, 6.539, 9.597], [2.205, 2.251, 5.494], [8.33, 9.907, 0.372], [3.209, 5.752, 10.337], [10.978, 5.442, 0.88], [7.61, 10.861, 8.952], [6.794, 2.094, 9.435], [7.957, 2.368, 0.562], [10.473, 10.104, 2.483], [9.359, 0.358, 6.534], [1.051, 0.583, 10.562], [6.593, 4.881, 1.581], [6.838, 1.02, 4.754], [2.206, 6.068, 1.844], [3.316, 0.846, 1.1], [7.05, 4.276, 7.503], [6.23, 0.098, 1.827], [0.872, 1.168, 3.046], [5.004, 6.353, 8.116], [4.563, 3.406, 11.276], [0.663, 1.018, 7.523], [9.043, 6.201, 8.828], [6.192, 4.09, 4.56]]}}, "structure_relaxed_by_dft": {"cubic_cell_side_angstrom": 11.441, "positions_angstrom": {"Al": [[2.506, 9.927, 7.347], [7.401, 8.309, 7.256]], "O": [[4.541, 1.705, 7.77], [7.713, 3.874, 1.076], [5.832, 0.482, 5.908], [7.118, 2.71, 7.956], [9.474, 9.494, 3.629], [8.393, 10.431, 10.293], [2.441, 9.48, 9.129], [5.673, 4.855, 8.095], [10.624, 1.296, 6.873], [3.874, 10.859, 6.839], [8.085, 2.294, 10.399], [1.081, 6.417, 6.973], [5.949, 7.333, 7.343], [8.657, 0.106, 7.929], [10.622, 5.863, 8.769], [8.308, 1.015, 5.386], [2.149, 7.641, 2.263], [3.128, 5.215, 2.935], [4.599, 4.584, 4.863], [0.037, 6.373, 11.148], [0.094, 8.93, 1.878], [6.981, 6.358, 1.084], [2.66, 8.376, 6.511], [1.606, 2.26, 6.968], [6.997, 4.438, 5.85], [9.292, 1.865, 1.259], [6.638, 0.119, 3.398], [8.678, 7.579, 8.169], [2.292, 3.815, 4.881], [3.663, 1.532, 5.424], [0.335, 8.193, 9.416], [6.304, 2.503, 4.285], [3.597, 6.163, 7.24], [9.566, 10.495, 1.215], [8.547, 6.082, 10.377], [1.886, 6.043, 9.454], [5.177, 4.451, 0.865], [8.349, 4.967, 8.003], [3.82, 2.303, 0.704], [2.375, 10.105, 1.935], [8.12, 8.762, 5.659], [8.54, 8.3, 0.362], [5.629, 2.832, 10.232], [2.719, 6.322, 5.022], [6.94, 10.276, 1.103], [10.778, 3.896, 0.41], [0.74, 5.443, 1.968], [2.956, 6.104, 0.437], [4.62, 0.001, 1.558], [0.052, 2.451, 2.507], [2.286, 1.139, 2.312], [10.601, 8.06, 5.37], [3.451, 4.154, 10.321], [4.443, 6.566, 9.629], [1.172, 11.003, 7.174], [0.132, 1.356, 0.166], [6.499, 0.506, 9.355], [9.931, 10.452, 5.854], [2.511, 0.357, 11.164], [6.721, 1.467, 1.129], [0.797, 1.261, 9.13], [6.869, 9.665, 8.164], [1.769, 8.616, 11.424], [11.373, 11.295, 2.97], [0.45, 10.457, 10.39], [9.573, 6.086, 1.394], [1.168, 1.446, 4.604], [6.487, 4.882, 3.187]], "P": [[1.617, 8.925, 1.58], [9.563, 9.066, 5.193], [4.476, 0.805, 6.622], [3.19, 4.974, 4.454], [1.279, 9.214, 10.05], [2.396, 6.876, 6.57]], "Si": [[10.778, 2.422, 1.065], [8.411, 6.714, 0.413], [0.368, 6.525, 9.57], [2.209, 2.255, 5.498], [8.326, 9.885, 0.356], [3.213, 5.739, 10.309], [10.952, 5.43, 0.888], [7.592, 10.831, 8.925], [6.779, 2.08, 9.412], [7.934, 2.364, 0.565], [10.456, 10.075, 2.477], [9.336, 0.378, 6.507], [1.031, 0.587, 10.551], [6.561, 4.881, 1.563], [6.818, 1.019, 4.733], [2.212, 6.064, 1.838], [3.301, 0.824, 1.098], [7.034, 4.247, 7.473], [6.216, 0.091, 1.817], [0.872, 1.165, 3.059], [5.001, 6.323, 8.092], [4.541, 3.389, 11.24], [0.656, 1.039, 7.519], [9.024, 6.181, 8.809], [6.172, 4.08, 4.534]]}}, "run_times": ["melt and quench on the learned potential PET-MAD-S 1.6 (with VASP's single points, to correct its pressure), 6 runs (97 to 101 atoms): 5,665 to 7,804 s each on 4 vCPUs (AMD EPYC).", "r²SCAN+rVV10 relaxation in VASP, 6 runs (97 to 101 atoms): 275 to 1,672 s each on 16 vCPUs (AMD EPYC, Intel Xeon).", "r²SCAN response to a field in VASP, 4 runs (97 to 101 atoms): 1,272 to 2,409 s each on 16 vCPUs (AMD EPYC).", "r²SCAN response to a field in VASP (again, by damped steps, as the Born charges had missed their sum rule), 2 runs (98 to 101 atoms): 1,337 to 2,002 s each on 16 vCPUs (Intel Xeon).", "r²SCAN+rVV10 force constants in VASP, 4 runs (97 to 101 atoms): 390 to 975 s each on 16 vCPUs (AMD EPYC, Intel Xeon).", "r²SCAN+rVV10 elastic constants in VASP, 6 runs (97 to 101 atoms): 513 to 1,623 s each on 16 vCPUs (AMD EPYC, Intel Xeon).", "HSE06 levels in VASP, 4 runs (97 to 101 atoms): 137 to 202 s each on 16 vCPUs (AMD EPYC, Intel Xeon).", "r²SCAN optical spectrum in VASP, 4 runs (97 to 101 atoms): 566 to 917 s each on 16 vCPUs (AMD EPYC)."]}